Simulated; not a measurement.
{"material": "amorphous SiO₂/largely crystalline HfO₂ with an oxide layer of Sm, at 10.9×10¹⁴ cations/cm²", "family": "thinner and thicker dipole layers between amorphous silica and largely crystalline hafnia", "design": {"dopant": "Sm", "codopant": null, "share": 50, "cations": 12}, "added_cations_1e14_per_cm2": {"Sm": 10.88}, "method": "Learned potentials made this structure. NEP89 quenched the two films, and PET-MAD relaxed them, and then, with every mass set to 25 u, melted the middle of the stack at 5000 K, held it at 3200 K for 4.5 ps, cooled it to 1400 K in 9 ps and then to 100 K, and relaxed it. r²SCAN in our DFT code at 500 eV (PAW, Γ point, dipole correction) then relaxed it for up to 12 steps, towards 0.12 eV/Å. Atoms tagged 0 stayed where the potentials put them, and those tagged 2 moved as one body. The undoped stacks' and crystalline oxides' values were calculated beforehand in our DFT code, with the same PAW files. A threshold shift is the vacuum step of a blank, which is the same stack with a layer of HfO₂, less this stack's. The learned potential is poor for open 4f shells, so it melted Y in place of Sm, and only the DFT relaxation tells the two apart. There Sm is trivalent, with its 4f electrons held in the core, so their levels are left out of the gap. The blank's layer has as many cations as this one. What HSE06 adds to the blank is taken from a blank with eight. No cell was tested for whether bonds still join the silica to the hafnia.", "check_against_measurements": "At this dose the method failed its check. With La, Al and Y, mean shifts from the blank were 0.37 V off, where predicting no shift gives 0.29, though the three came out in the measured order. From the stack with no layer, which wasn't the check's zero, they were 0.20 V off. The measured values were interpolated or scaled from other doses, and the other elements and quantities are unchecked at this one. No measured shift was compared for Sm.", "limits": "There is no silicon channel, gate metal or fixed charge, and the layer was put at the interface by hand. The potentials have no explicit long-range electrostatics. PET-MAD's energies favour large dipoles more than r²SCAN's do, so it probably exaggerates differences between layers. The slab's free faces can set its gap. The melt's height is fixed by an assumed volume for each oxide, which the added thickness mostly repeats.", "note": "This is one small glass. Its step scatters from glass to glass by 0.6 to 1.2 V, depending on the layer, so only the mean of many is a prediction. A state's shares are as our DFT code divides it among the atoms, and another division would give other shares.", "caution": "Some of these results are doubtful; see the notes after them.", "zero_of_the_shifts": "The blank only adds HfO₂ to HfO₂, which should shift nothing, yet its vacuum step lies 0.41 ± 0.05 V from that of the stack with no layer, for an unknown cause. So the zero of these shifts is unsure by about that much, and those from the blank were mostly more negative than the measured ones.", "threshold_shift_of_all_cells_V": {"mean": -0.687, "standard_error": 0.083, "cells": 125, "mean_from_the_stack_with_no_layer": -0.275}, "r2SCAN": {"vacuum_step_hafnia_less_silica_eV": -2.537, "slab_gap_eV": 3.35, "highest_filled_state_shares": {"Si": 0.03, "O": 0.94, "Hf": 0.0, "Sm": 0.02}, "lowest_empty_state_shares": {"Si": 0.0, "O": 0.4, "Hf": 0.6, "Sm": 0.0}, "threshold_shift_V": 0.783, "largest_force_left_eV_per_angstrom": 0.61, "dopants": {"Sm": {"effective_coordination_number": 5.17, "oxygen_bond_angstrom": 2.31, "share_of_its_oxygens_on_Si": 0.43, "share_of_its_oxygens_on_Hf": 0.55}}, "Si_O_Si_bridges": 40, "oxygens_on_one_Si": 16, "O_O_bonds": 0}, "structure_from_the_learned_potentials": {"cell_angstrom": [10.5, 10.5, 31.0], "elements": "Si O O O O O O O O O Si O Si O O Si Si Si O O O O Si O O O O O Si O O Si O O O Si Si O O O O O O O O Si O Si O O Si Si Si O Si Si Si Si O O Si O O Si O O O Si O O Si O O O Hf Hf Hf O O Hf Hf O O O O Hf O O O Hf O O Hf O O O Hf O O Hf Hf Hf O Hf O O O O Hf O Hf O O O Hf Hf O O O O Hf O Hf O Hf O O O O Hf O O O O O O O Hf O O O O Hf Hf O Sm O Sm O O O O Sm Sm Sm Sm Sm O O Sm O O O Sm Sm O O O O Sm O O O Sm", "tags": "101111111000101100001001001001001111110001001000101111111000110011000111211211111111222211121212121221211221222221112122212122121222112111211222111111111111111111111111111111", "positions_angstrom": [[7.742, 4.213, 15.664], [1.604, 3.578, 8.753], [9.002, 1.731, 9.617], [2.923, 2.943, 11.018], [0.343, 5.917, 10.873], [8.244, 9.736, 9.962], [7.065, 5.034, 14.367], [7.758, 5.083, 17.05], [5.537, 9.132, 10.763], [5.848, 6.997, 9.116], [1.526, 3.075, 7.22], [8.261, 9.441, 5.489], [9.229, 5.689, 10.843], [1.726, 1.472, 7.155], [9.466, 8.708, 12.608], [8.047, 6.26, 13.784], [8.939, 3.014, 6.135], [4.393, 4.19, 7.162], [9.164, 0.213, 7.612], [5.529, 4.785, 6.104], [4.615, 1.034, 10.655], [5.599, 0.946, 6.318], [9.341, 0.075, 5.994], [9.29, 6.577, 14.705], [7.541, 5.536, 7.673], [2.897, 3.779, 6.556], [4.908, 2.838, 12.758], [0.413, 10.182, 5.732], [8.28, 0.438, 8.932], [1.49, 7.76, 12.229], [4.138, 5.215, 8.395], [7.196, 8.347, 6.121], [2.386, 5.433, 12.681], [5.093, 8.527, 15.406], [1.644, 1.066, 9.66], [9.227, 2.685, 10.887], [1.634, 9.956, 9.533], [1.596, 3.864, 16.138], [1.435, 9.415, 7.972], [3.192, 10.084, 6.084], [8.231, 4.339, 5.432], [0.339, 2.857, 11.037], [5.116, 2.912, 7.858], [6.744, 0.899, 8.647], [8.428, 6.8, 9.884], [7.1, 5.345, 6.114], [7.702, 2.66, 7.159], [7.386, 6.855, 8.617], [3.004, 9.449, 10.208], [7.171, 6.848, 5.433], [1.618, 2.622, 10.104], [4.548, 6.058, 9.741], [3.95, 1.937, 11.821], [8.792, 4.215, 10.424], [4.51, 10.047, 9.971], [0.464, 9.01, 12.06], [6.587, 8.71, 14.769], [1.708, 10.411, 6.716], [7.702, 8.119, 7.65], [9.097, 1.572, 5.343], [1.781, 0.911, 13.734], [8.48, 2.187, 12.208], [4.488, 10.1, 8.313], [6.295, 1.896, 7.456], [0.451, 9.429, 10.507], [0.924, 2.235, 13.777], [5.653, 8.899, 6.139], [4.717, 10.113, 6.704], [10.487, 3.394, 6.646], [5.184, 5.472, 11.091], [1.854, 6.367, 11.442], [3.008, 6.54, 10.282], [4.756, 5.979, 25.656], [1.304, 6.006, 21.978], [4.987, 2.288, 20.038], [6.195, 9.482, 24.13], [10.446, 2.425, 20.006], [4.3, 0.327, 20.578], [4.523, 5.423, 18.027], [7.467, 0.674, 21.416], [2.621, 7.589, 21.355], [3.567, 5.595, 20.758], [10.122, 9.124, 17.868], [7.426, 6.411, 19.782], [2.314, 5.981, 25.605], [0.944, 2.482, 24.125], [10.006, 9.481, 25.656], [5.08, 0.732, 23.839], [3.672, 2.671, 21.54], [5.488, 9.455, 19.334], [6.595, 9.458, 22.05], [10.329, 7.732, 23.842], [5.33, 6.137, 19.706], [5.081, 7.73, 23.843], [7.428, 9.133, 19.75], [10.33, 4.232, 23.84], [4.176, 6.961, 16.708], [2.314, 2.482, 25.598], [2.293, 6.184, 17.094], [8.86, 4.23, 25.234], [6.197, 2.481, 24.135], [7.436, 4.451, 21.535], [10.006, 5.981, 25.656], [7.682, 7.667, 21.476], [10.091, 6.475, 18.197], [5.08, 4.23, 23.842], [2.356, 0.729, 23.643], [3.887, 2.606, 18.535], [0.945, 5.982, 24.13], [2.314, 9.485, 25.603], [3.608, 4.229, 25.231], [7.565, 2.484, 25.612], [7.608, 4.227, 23.649], [9.537, 8.086, 21.051], [2.543, 0.833, 21.498], [2.372, 4.218, 21.574], [7.608, 0.736, 23.65], [1.114, 2.487, 21.975], [7.607, 7.731, 23.648], [4.755, 9.48, 25.654], [3.608, 0.729, 25.228], [6.596, 2.46, 21.99], [6.194, 5.98, 24.132], [9.114, 3.559, 15.111], [3.609, 7.73, 25.232], [7.565, 9.484, 25.603], [1.71, 9.462, 21.818], [2.358, 4.233, 23.644], [5.681, 7.656, 18.185], [8.859, 7.73, 25.232], [10.008, 2.48, 25.654], [10.329, 0.73, 23.838], [1.216, 4.11, 19.85], [6.17, 6.041, 21.95], [4.755, 2.478, 25.657], [1.475, 7.725, 19.756], [9.345, 0.869, 20.886], [1.088, 7.769, 17.548], [7.565, 5.982, 25.605], [4.421, 7.974, 20.466], [8.778, 5.859, 21.948], [2.357, 7.731, 23.648], [0.945, 9.481, 24.128], [8.86, 0.731, 25.233], [8.884, 3.762, 20.253], [10.21, 6.002, 20.312], [3.059, 8.608, 17.319], [4.601, 4.938, 13.042], [1.381, 0.928, 19.872], [6.904, 7.481, 13.653], [3.144, 0.93, 12.85], [0.94, 10.085, 13.201], [9.756, 8.981, 14.869], [0.203, 2.198, 15.823], [7.671, 3.108, 18.27], [8.108, 7.391, 17.82], [7.799, 1.604, 14.116], [6.913, 2.849, 16.069], [6.768, 1.362, 19.617], [7.435, 8.651, 11.486], [3.862, 5.937, 14.999], [7.71, 8.522, 15.93], [8.462, 6.036, 12.243], [3.893, 10.239, 16.209], [1.567, 5.69, 14.9], [9.32, 0.586, 15.162], [2.091, 0.584, 15.332], [0.944, 7.804, 15.566], [6.095, 4.088, 19.887], [10.485, 9.616, 19.95], [9.779, 2.33, 18.15], [6.814, 10.043, 13.886], [5.2, 0.048, 17.796], [2.597, 4.215, 17.962]]}, "structure_after_r2SCAN": {"cell_angstrom": [10.5, 10.5, 31.0], "elements": "Si O O O O O O O O O Si O Si O O Si Si Si O O O O Si O O O O O Si O O Si O O O Si Si O O O O O O O O Si O Si O O Si Si Si O Si Si Si Si O O Si O O Si O O O Si O O Si O O O Hf Hf Hf O O Hf Hf O O O O Hf O O O Hf O O Hf O O O Hf O O Hf Hf Hf O Hf O O O O Hf O Hf O O O Hf Hf O O O O Hf O Hf O Hf O O O O Hf O O O O O O O Hf O O O O Hf Hf O Sm O Sm O O O O Sm Sm Sm Sm Sm O O Sm O O O Sm Sm O O O O Sm O O O Sm", "tags": "101111111000101100001001001001001111110001001000101111111000110011000111211211111111222211121212121221211221222221112122212122121222112111211222111111111111111111111111111111", "positions_angstrom": [[7.863, 4.162, 15.391], [1.604, 3.578, 8.753], [9.05, 1.737, 9.558], [2.914, 2.772, 11.1], [0.392, 5.956, 10.66], [8.2, 9.782, 9.993], [7.072, 4.876, 14.106], [7.632, 4.9, 16.832], [5.278, 8.925, 10.716], [5.848, 6.997, 9.116], [1.526, 3.075, 7.22], [8.261, 9.441, 5.489], [9.297, 5.702, 10.73], [1.726, 1.472, 7.155], [9.396, 8.524, 12.504], [7.986, 6.189, 13.648], [8.939, 3.014, 6.135], [4.393, 4.19, 7.162], [9.164, 0.213, 7.612], [5.529, 4.785, 6.104], [4.638, 0.911, 10.659], [5.599, 0.946, 6.318], [9.341, 0.075, 5.994], [8.913, 6.635, 14.833], [7.541, 5.536, 7.673], [2.897, 3.779, 6.556], [5.002, 2.525, 12.795], [0.413, 10.182, 5.732], [8.28, 0.438, 8.932], [1.468, 7.735, 12.116], [4.138, 5.215, 8.395], [7.196, 8.347, 6.121], [2.378, 5.35, 12.44], [4.94, 8.36, 15.054], [1.462, 1.066, 9.688], [9.225, 2.788, 10.743], [1.505, 9.961, 9.507], [1.707, 3.584, 15.95], [1.435, 9.415, 7.972], [3.192, 10.084, 6.084], [8.231, 4.339, 5.432], [0.321, 2.984, 11.011], [5.116, 2.912, 7.858], [6.744, 0.899, 8.647], [8.425, 6.827, 9.876], [7.1, 5.345, 6.114], [7.702, 2.66, 7.159], [7.386, 6.855, 8.617], [2.86, 9.51, 10.22], [7.171, 6.848, 5.433], [1.596, 2.62, 10.116], [4.559, 6.085, 9.691], [3.946, 1.724, 11.854], [8.815, 4.286, 10.195], [4.393, 9.96, 9.94], [0.34, 8.885, 11.888], [6.42, 8.616, 14.431], [1.708, 10.411, 6.716], [7.702, 8.119, 7.65], [9.097, 1.572, 5.343], [1.664, 0.789, 13.561], [8.392, 2.426, 12.043], [4.488, 10.1, 8.313], [6.295, 1.896, 7.456], [0.309, 9.272, 10.333], [1.034, 2.223, 13.58], [5.653, 8.899, 6.139], [4.717, 10.113, 6.704], [10.487, 3.394, 6.646], [5.21, 5.39, 10.978], [1.876, 6.386, 11.294], [3.059, 6.63, 10.195], [4.771, 5.805, 25.331], [1.329, 5.864, 21.65], [4.971, 2.108, 19.772], [6.21, 9.308, 23.804], [10.395, 2.264, 19.758], [4.218, 0.151, 20.216], [4.614, 5.31, 17.66], [7.444, 0.479, 21.144], [2.558, 7.477, 20.955], [3.519, 5.364, 20.285], [10.025, 8.973, 17.24], [7.409, 6.294, 19.472], [2.329, 5.807, 25.28], [0.959, 2.307, 23.799], [10.022, 9.307, 25.33], [5.095, 0.558, 23.513], [3.594, 2.499, 21.174], [5.533, 9.35, 19.0], [6.536, 9.27, 21.73], [10.344, 7.557, 23.516], [5.332, 6.009, 19.367], [5.096, 7.556, 23.517], [7.536, 9.09, 19.496], [10.345, 4.058, 23.515], [4.113, 6.857, 16.404], [2.329, 2.307, 25.272], [2.28, 6.035, 16.855], [8.875, 4.056, 24.908], [6.212, 2.307, 23.809], [7.404, 4.285, 21.211], [10.022, 5.806, 25.33], [7.688, 7.504, 21.158], [10.084, 6.362, 17.801], [5.095, 4.056, 23.516], [2.371, 0.555, 23.317], [4.156, 2.374, 18.091], [0.96, 5.808, 23.804], [2.329, 9.311, 25.277], [3.623, 4.054, 24.905], [7.58, 2.31, 25.286], [7.623, 4.052, 23.324], [9.545, 7.942, 20.788], [2.475, 0.633, 21.135], [2.346, 4.072, 21.247], [7.623, 0.562, 23.324], [1.081, 2.318, 21.662], [7.622, 7.557, 23.323], [4.77, 9.306, 25.328], [3.623, 0.555, 24.902], [6.562, 2.282, 21.674], [6.209, 5.806, 23.806], [9.386, 3.913, 14.985], [3.624, 7.555, 24.906], [7.58, 9.31, 25.277], [1.705, 9.284, 21.536], [2.373, 4.058, 23.318], [5.668, 7.564, 17.873], [8.874, 7.556, 24.907], [10.023, 2.305, 25.328], [10.344, 0.556, 23.512], [1.171, 3.909, 19.561], [6.139, 5.867, 21.636], [4.77, 2.304, 25.331], [1.424, 7.643, 19.374], [9.303, 0.765, 20.673], [1.075, 7.64, 17.143], [7.58, 5.808, 25.279], [4.394, 7.812, 20.119], [8.73, 5.7, 21.657], [2.372, 7.556, 23.322], [0.96, 9.307, 23.803], [8.876, 0.556, 24.907], [8.848, 3.62, 19.927], [10.165, 5.818, 19.935], [2.984, 8.532, 16.946], [4.616, 4.749, 12.92], [1.305, 0.754, 19.522], [6.761, 7.3, 13.433], [3.183, 0.721, 12.944], [0.773, 10.122, 12.85], [9.721, 9.092, 14.751], [0.04, 2.078, 15.621], [7.539, 2.816, 17.93], [8.059, 7.173, 17.238], [7.324, 1.516, 13.631], [7.102, 2.724, 15.639], [6.673, 1.068, 19.358], [7.257, 8.502, 11.354], [3.811, 5.766, 14.787], [7.507, 8.686, 15.598], [8.691, 5.906, 12.24], [3.811, 10.219, 15.792], [1.42, 5.384, 14.62], [9.019, 0.678, 14.742], [1.669, 0.261, 15.153], [0.913, 7.562, 15.192], [6.06, 3.918, 19.602], [10.168, 9.493, 19.419], [9.686, 2.018, 17.931], [6.522, 9.86, 13.417], [5.204, -0.164, 17.426], [2.707, 4.033, 17.762]]}, "notes_on_the_results": {"known_limit": "Where our DFT code holds a lanthanide's 4f shell in the core, it uses pslibrary's PAW files with an added f projector. That projector was set by agreement with VASP, so a repeat in VASP isn't wholly independent. "}, "run_times": ["melt and quench of 2 cells with the learned potential PET-MAD, 64 runs (174 atoms): 2,109 to 6,602 s each on 4 vCPUs (AMD EPYC, Intel Xeon).", "r²SCAN relaxation in our DFT code, 126 runs (174 atoms): 210 to 1,578 s each on 16 vCPUs (AMD EPYC, Intel Xeon).", "HSE06 single point in our DFT code, 4 runs (174 atoms): 785 to 1,140 s each on 16 vCPUs (AMD EPYC, Intel Xeon)."]}